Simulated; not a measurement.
{"formula": "CrFePt14", "space_group": "P4/mmm", "property": "Bader charges", "method": {"name": "r²SCAN, with Bader's analysis of the density", "program": "our DFT code", "known_error": "In our tests on over 100 crystals, our DFT code's and VASP's mean charges of an element differed by 0.01 e in the median, and by about 0.3 e at most, in perchlorates, where our DFT code's match a calculation with all the electrons."}, "notes": ["Sites are numbered by element in the order of the structure's list, and are given only where an element's atoms differ by 0.05 e or more.", "A Bader charge is not an oxidation state: in a salt it's usually smaller, and in an alloy it also counts how the atoms share the space.", "Our own script averages the atoms' charges, and gives any maximum of the density on a bond between two like atoms of a non-metal or metalloid to those atoms.", "Electrons between the atoms, as in an electride, count as an atom's unless the density has a maximum there.", "The values leave out spin–orbit coupling.", "The remaining notes are on the crystal's structure and ground state.", "r²SCAN puts the magnetic metals Cr, Fe and Co too low in energy beside many of their compounds, so one that has been made can seem unstable, most of all where that element is among its competing phases.", "r²SCAN can give a metal moments that are too large, or that the real one lacks, and can choose the wrong order."], "values": {"mean_charges_e": {"Cr": 1.21, "Fe": 1.06, "Pt": -0.16}, "charges_of_unlike_sites_e": {"Pt1": -0.04, "Pt2": -0.05, "Pt3": -0.05, "Pt4": -0.27, "Pt5": -0.19}, "mean_basin_volumes_Å3": {"Cr": 9.2, "Fe": 9.4, "Pt": 15.8}}, "structure": {"cell": {"a": 5.522, "c": 7.878}, "sites": [["Cr", "1a", 0, 0, 0], ["Fe", "1c", 0.5, 0.5, 0], ["Pt", "1b", 0, 0, 0.5], ["Pt", "1d", 0.5, 0.5, 0.5], ["Pt", "2e", 0, 0.5, 0.5], ["Pt", "2f", 0, 0.5, 0], ["Pt", "8r", 0.25, 0.25, 0.2417]], "relaxed_in": "r²SCAN", "starting_structure": "a calculated one from the Alexandria database"}, "ground_state": {"method": "r²SCAN", "program": "our DFT code", "energy_above_hull_meV_per_atom": 16, "magnetic_order": "antiferromagnetic"}, "run_times": {"this_property": ["Our DFT code, r²SCAN single point with Bader charges (32 atoms, 432 k-points, spin-polarised): 2.9 min on 16 vCPUs (Intel Xeon)."]}}